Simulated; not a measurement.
{"formula": "GaAl3P4", "space_group": "P-43m", "property": "a dopant's or impurity's charge states, levels and formation energy", "of": {"defect": "Ag on Al's site"}, "series": ["Guests on Al's site in GaAl3P4 (P-43m)", "Ag on Al's site in different crystals"], "results": {"r²SCAN": {"method": {"name": "r²SCAN supercell at one k-point, searched from several starting structures in PBEsol, corrected for its size, and set against HSE06's band edges, with the energies of the states that are stable or nearly so from a larger supercell of 96 atoms", "program": "VASP 6.6.1 for the supercells and the alignment of the band edges, and our DFT code for the host's permittivities, gap in HSE06 and competing phases, with our own scripts for the search, the relaxations and the size correction", "known_error": "As it's run here, against 33 measured levels of 4d and 5d metals on a site (21 in Si or Ge), this method was 0.18 eV off on average, or 14% of the gap (35% at worst), and mostly too high, where guessing mid-gap is 26% off. Any that it didn't find in the gap (5) count as at its edge. That passed our mark. The tests of the method as it's run here weren't blind: the calculation, and our rules for which values count, were refined after results on those cases had been seen, though nothing was fitted to them. Localised holes have come out as much as 0.8 eV too deep, which for Zn in Ga₂O₃ was 108% of the measured depth. Formation energies were checked only for 8 interstitial 3d metals in Si, and were 0.43 eV (16%) from measured ones on average, and mostly too low.", "formation_energies": "They are VASP's, all raised by 0.01 eV, which is our DFT code's difference from it on single points at a charge of −2, each with its own elements. That is because VASP's PAW files here are lighter."}, "values": {"host_band_gap_in_HSE06_eV": 2.31, "stable_charges": [1, 0, -1, -2], "transition_levels": [{"charges": "+1/0", "above_valence_band_eV": 0.29, "below_conduction_band_eV": 2.01}, {"charges": "0/-1", "above_valence_band_eV": null, "below_conduction_band_eV": null}, {"charges": "-1/-2", "rests_on": "the carrier's orbital in the distorted cell without it, which avoids self-interaction", "above_valence_band_eV": 1.37, "below_conduction_band_eV": 0.94, "kind": "hole localised at the defect"}], "formation_energy_with_fermi_level_at_valence_band_top_eV": {"+2": 2.61, "+1": 1.91, "0": 2.21, "-1": 3.08, "-2": 4.45}, "formation_energy_with_fermi_level_in_mid_gap_eV": 1.93, "growth_for_these_energies": {"favours_the_defect": "most", "chemical_potentials_from_elements_at_0_K_eV": {"Ag": 0.0, "Al": -1.42}, "in_equilibrium_with": ["elemental Ag", "solid Ag₃P₁₁ from the Materials Project", "solid AlP from the Materials Project"]}, "unpaired_electrons": {"+1": 3, "0": null, "-1": 1, "-2": 0}}, "bader_charges": {"method": "Bader's partition of r²SCAN's density in our DFT code, on VASP's structures and spins, in units of e. They are usually much smaller than formal charges.", "by_the_cell's_charge": {"+1": {"guest": 0.21, "atom_that_it_replaces": 2.21, "nearest_neighbours": [{"element": "P", "count": 4, "mean_charge": -1.32, "in_the_perfect_crystal": -1.89}]}, "0": {"guest": 0.19, "atom_that_it_replaces": 2.21, "nearest_neighbours": [{"element": "P", "count": 4, "mean_charge": -1.42, "in_the_perfect_crystal": -1.89}]}, "−2": {"guest": 0.11, "atom_that_it_replaces": 2.21, "nearest_neighbours": [{"element": "P", "count": 4, "mean_charge": -1.62, "in_the_perfect_crystal": -1.89}]}}}, "second_code": {"method": "Our DFT code repeated the stable states in r²SCAN as single points on VASP's structures and spins, with its own PAW files and its own energies of the elements. It then searched each for a lower electronic state, with the spin free and the atoms held. The structures, the band edges, any change in a larger supercell and any hydrogen-like estimate are taken from the first calculation, so those aren't checked. For a localised carrier only the closed shell at its structure was repeated, since its energy is taken from that.", "levels_above_valence_band": {"(+1/0)": {"VASP_eV": 0.29, "dft_eV": 0.29, "difference_as_percent_of_the_gap": -0.3}, "(−1/−2)": {"VASP_eV": 1.37, "dft_eV": 1.35, "difference_as_percent_of_the_gap": -0.7}}, "formation_energy_from_the_elements_in_mid_gap": {"VASP_eV": 3.34, "dft_eV": 3.35, "difference_as_percent": 0.2}, "search_by_charge": {"+1": "It found no state more than 0.05 eV lower.", "0": "It found no state more than 0.05 eV lower.", "−2": "It found no state more than 0.05 eV lower."}}}, "HSE06": {"method": {"name": "HSE06 supercell at one k-point, with the atoms relaxed from where r²SCAN left them after a search in PBEsol, and corrected for its size, with r²SCAN's changes of energy in a larger supercell of 96 atoms", "program": "Our DFT code, after the semilocal runs in VASP 6.6.1, with our own scripts for the search, the relaxations and the size correction", "known_error": "As it's run here, against 33 measured levels of 4d and 5d metals on a site (21 in Si or Ge), this method was 0.12 eV off on average, or 10% of the gap (32% at worst), and mostly too high, where guessing mid-gap is 26% off. Any that it didn't find in the gap (6) count as at its edge. That passed our mark. The tests of the method as it's run here weren't blind: the calculation, and our rules for which values count, were refined after results on those cases had been seen, though nothing was fitted to them. It usually binds a localised hole less deeply than the study in r²SCAN does."}, "values": {"host_band_gap_eV": 2.31, "stable_charges": [1, 0, -1, -2], "transition_levels": [{"charges": "+1/0", "above_valence_band_eV": 0.2, "below_conduction_band_eV": 2.11}, {"charges": "0/-1", "above_valence_band_eV": 0.79, "below_conduction_band_eV": 1.52}, {"charges": "-1/-2", "above_valence_band_eV": 1.2, "below_conduction_band_eV": 1.11}]}}, "DD-RSH-CAM": {"method": {"name": "DD-RSH-CAM supercell at one k-point, with the atoms relaxed from where r²SCAN left them after a search in PBEsol, and corrected for its size, with r²SCAN's changes of energy in a larger supercell of 96 atoms", "program": "Our DFT code, after the semilocal runs in VASP 6.6.1, with our own scripts for the search, the relaxations and the size correction", "known_error": "As it's run here, against 31 measured levels of 4d and 5d metals on a site (21 in Si or Ge), this method was 0.17 eV off on average, or 13% of the gap (32% at worst), and mostly too high, where guessing mid-gap is 25% off. Any that it didn't find in the gap (6) count as at its edge. That passed our mark. It gave no value for 2 more. The tests of the method as it's run here weren't blind: the calculation, and our rules for which values count, were refined after results on those cases had been seen, though nothing was fitted to them. Localised holes have come out over 1 eV too deep, which for Li in MgO is over 150% of the measured depth."}, "values": {"host_band_gap_eV": 2.46, "stable_charges": [1, 0, -1, -2], "transition_levels": [{"charges": "+1/0", "above_valence_band_eV": 0.32, "below_conduction_band_eV": 2.14}, {"charges": "0/-1", "above_valence_band_eV": 0.91, "below_conduction_band_eV": 1.56}, {"charges": "-1/-2", "above_valence_band_eV": 1.28, "below_conduction_band_eV": 1.18}], "capture_of_a_carrier": {"charge_before": -1, "captures": "electron", "zero_phonon_line_eV": 1.18, "relaxation_energy_eV": 0.19, "mean_phonon_energy_meV": 34, "huang_rhys_factor": 5.5, "classical_barrier_to_nonradiative_capture_eV": 1.32, "emission_peak_if_radiative_eV": 0.99, "emission_width_at_300_K_eV": 0.25}}}}, "formation_energy_from_the_elements_in_mid_gap": {"about": "The guest comes from its element at 0 K, and any atom that it replaces returns to its own, so no compound limits their chemical potentials. The Fermi level is in the middle of HSE06's gap, and each method has its own lowest charge there. The elements have r²SCAN's structures and magnetic orders in each method, but for weak moments and moves worth under 0.05 eV, and any change that r²SCAN found in a larger supercell is added in each. Unless it's noted otherwise, the r²SCAN and rev-vdW-DF2 values are VASP's, shifted by our DFT code's difference from it on single points in r²SCAN. The HSE06 value comes from the same code and supercells as its levels, with no dispersion forces. The rev-vdW-DF2 value comes from single points in VASP on r²SCAN's structures and spins, at each charge within 0.5 eV of the lowest in r²SCAN. HSE06's and rev-vdW-DF2's formation energies haven't been checked against measurements.", "r²SCAN": {"program": "VASP, shifted towards our DFT code", "charge": -1, "energy_eV": 3.35}, "HSE06": {"program": "our DFT code", "charge": -1, "energy_eV": 3.47, "by_charge_with_fermi_level_at_valence_band_top_eV": {"+1": 3.63, "0": 3.83, "−1": 4.62, "−2": 5.82}}, "rev-vdW-DF2": {"no_value": "In r²SCAN the state in mid-gap has a localised carrier that this functional isn't expected to hold, so it wasn't run."}, "agreement": {"on_the_sign": "they agree", "spread_eV": 0.12, "spread_as_percent_of_the_mean_size": 4}}, "explaining_quantities": {"about": "These are for the first supercell, and the charges that came out stable, except those whose energy is only an estimate. Each functional relaxes from the last one's structure, and stops once it's predicted to gain under 8 meV more (16 in r²SCAN, after its first step), so distances may be a few hundredths of an Å off its own minimum, or still the last one's. One k-point can split bonds that should be equal, by as much as 6% for a soft centre in a narrow gap, and so a splitting of that size doesn't show a real distortion. A guest's move off its site may be false too. Orbitals are Kohn–Sham ones at the supercell's one k-point, which misses the band edges, and count from that functional's own valence-band top with no correction for the cell's charge, so they aren't transition levels. The nearest atoms needn't all be bonded.", "host_band_edges_on_r²SCAN's_structure_with_the_mean_potentials_aligned": {"r²SCAN": {"valence_band_top_eV": 0.0, "conduction_band_bottom_eV": 1.94}, "HSE06": {"valence_band_top_eV": -0.29, "conduction_band_bottom_eV": 2.02}}, "host_static_permittivity_in_r²SCAN_principal_values": [10.0, 10.0, 10.0], "r²SCAN": {"moments_and_shares": "within VASP's atomic spheres", "nearest_atoms_of_the_replaced_atom_Å": {"P": [2.37, 2.37, 2.37, 2.37]}, "by_charge": {"+1": {"nearest_atoms_Å": {"P": [2.48, 2.48, 2.48, 2.49]}, "guest_off_its_site_Å": 0.01, "largest_move_of_a_host_atom_Å": 0.12, "the_cell's_moment_μB": 3, "moment_on_the_guest_μB": 0.34, "highest_filled_orbital": {"eV": -0.32, "percent_on_the_guest": 16}, "lowest_empty_orbital": {"eV": 0.16, "percent_on_the_guest": 25}}, "0": {"is_settled": false, "nearest_atoms_Å": {"P": [2.44, 2.45, 2.49, 2.49]}, "guest_off_its_site_Å": 0.06, "largest_move_of_a_host_atom_Å": 0.13, "the_cell's_moment_μB": 2, "moment_on_the_guest_μB": 0.26, "highest_filled_orbital": {"eV": 0.08, "percent_on_the_guest": 26}, "lowest_empty_orbital": {"eV": 0.44, "percent_on_the_guest": 27}}, "-1": {"nearest_atoms_Å": {"P": [2.46, 2.46, 2.46, 2.46]}, "guest_off_its_site_Å": 0.01, "largest_move_of_a_host_atom_Å": 0.11, "percent_of_the_trapped_carrier_on_the_guest": 34}, "-2": {"nearest_atoms_Å": {"P": [2.45, 2.45, 2.46, 2.46]}, "guest_off_its_site_Å": 0.01, "largest_move_of_a_host_atom_Å": 0.09, "the_cell's_moment_μB": 0, "highest_filled_orbital": {"eV": 0.59, "percent_on_the_guest": 33}, "lowest_empty_orbital": {"eV": 2.49, "percent_on_the_guest": 2}}}}, "HSE06": {"moments_and_shares": "Hirshfeld's and Voronoi's, in our DFT code", "nearest_atoms_of_the_replaced_atom_Å": {"P": [2.37, 2.37, 2.37, 2.37]}, "by_charge": {"+1": {"no_atom_moved_in_this_functional": true, "nearest_atoms_Å": {"P": [2.48, 2.48, 2.48, 2.49]}, "guest_off_its_site_Å": 0.01, "largest_move_of_a_host_atom_Å": 0.12, "the_cell's_moment_μB": 3, "moment_on_the_guest_μB": 0.47, "highest_filled_orbital": {"eV": -0.4, "percent_on_the_guest": 8}, "lowest_empty_orbital": {"eV": 0.54, "percent_on_the_guest": 15}}, "0": {"no_atom_moved_in_this_functional": true, "nearest_atoms_Å": {"P": [2.44, 2.45, 2.49, 2.49]}, "guest_off_its_site_Å": 0.06, "largest_move_of_a_host_atom_Å": 0.13, "the_cell's_moment_μB": 2, "moment_on_the_guest_μB": 0.34, "highest_filled_orbital": {"eV": 0.07, "percent_on_the_guest": 14}, "lowest_empty_orbital": {"eV": 0.81, "percent_on_the_guest": 16}}, "-1": {"no_atom_moved_in_this_functional": true, "nearest_atoms_Å": {"P": [2.46, 2.46, 2.46, 2.46]}, "guest_off_its_site_Å": 0.01, "largest_move_of_a_host_atom_Å": 0.11, "the_cell's_moment_μB": 1, "moment_on_the_guest_μB": 0.2, "highest_filled_orbital": {"eV": 0.3, "percent_on_the_guest": 16}, "lowest_empty_orbital": {"eV": 0.96, "percent_on_the_guest": 19}}, "-2": {"nearest_atoms_Å": {"P": [2.46, 2.46, 2.46, 2.46]}, "guest_off_its_site_Å": 0.01, "largest_move_of_a_host_atom_Å": 0.09, "the_cell's_moment_μB": 0, "highest_filled_orbital": {"eV": 0.49, "percent_on_the_guest": 18}, "lowest_empty_orbital": {"eV": 2.88, "percent_on_the_guest": 1}}}}, "DD-RSH-CAM": {"moments_and_shares": "Hirshfeld's and Voronoi's, in our DFT code", "nearest_atoms_of_the_replaced_atom_Å": {"P": [2.37, 2.37, 2.37, 2.37]}, "by_charge": {"+1": {"nearest_atoms_Å": {"P": [2.51, 2.51, 2.51, 2.51]}, "guest_off_its_site_Å": 0.01, "largest_move_of_a_host_atom_Å": 0.15, "the_cell's_moment_μB": 3, "moment_on_the_guest_μB": 0.43, "highest_filled_orbital": {"eV": -0.41, "percent_on_the_guest": 7}, "lowest_empty_orbital": {"eV": 0.78, "percent_on_the_guest": 14}}, "0": {"nearest_atoms_Å": {"P": [2.46, 2.46, 2.51, 2.52]}, "guest_off_its_site_Å": 0.06, "largest_move_of_a_host_atom_Å": 0.15, "the_cell's_moment_μB": 2, "moment_on_the_guest_μB": 0.31, "highest_filled_orbital": {"eV": 0.07, "percent_on_the_guest": 13}, "lowest_empty_orbital": {"eV": 1.04, "percent_on_the_guest": 15}}, "-1": {"nearest_atoms_Å": {"P": [2.47, 2.47, 2.47, 2.48]}, "guest_off_its_site_Å": 0.02, "largest_move_of_a_host_atom_Å": 0.13, "the_cell's_moment_μB": 1, "moment_on_the_guest_μB": 0.18, "highest_filled_orbital": {"eV": 0.31, "percent_on_the_guest": 14}, "lowest_empty_orbital": {"eV": 1.17, "percent_on_the_guest": 17}}, "-2": {"nearest_atoms_Å": {"P": [2.47, 2.47, 2.47, 2.48]}, "guest_off_its_site_Å": 0.01, "largest_move_of_a_host_atom_Å": 0.11, "the_cell's_moment_μB": 0, "highest_filled_orbital": {"eV": 0.47, "percent_on_the_guest": 16}, "lowest_empty_orbital": {"eV": 3.06, "percent_on_the_guest": 1}}}}}, "structure": {"host": {"relaxed_in": "r²SCAN", "relaxed_by": "our DFT code", "cell": {"a": 5.473}, "sites": [["Ga", "1a", 0, 0, 0], ["Al", "3c", 0, 0.5, 0.5], ["P", "4e", 0.2502, 0.2502, 0.2502]], "starting_structure": "an ordered model of a disordered alloy, made by putting other elements into a structure from the Materials Project or the Crystallography Open Database and relaxing it with the learned potential PET-OMat"}, "defect_in_r²SCAN": {"supercell_vectors_Å": [[-5.473, -5.473, 5.473], [-5.473, 5.473, 5.473], [-5.473, 0.0, -10.945]], "the_16_nearest_atoms_from_the_guest_by_charge_Å": {"+1": [["P", 1.43, 1.43, 1.43], ["P", 1.43, -1.44, -1.44], ["P", -1.42, 1.43, -1.44], ["P", -1.43, -1.44, 1.43], ["Al", -2.75, 0.02, 2.75], ["Al", -2.74, -2.75, -0.04], ["Al", 2.75, -2.75, 0.03], ["Al", -2.75, 2.76, 0.02], ["Al", -2.75, -0.03, -2.76], ["Al", 2.76, -0.03, 2.75], ["Ga", -0.02, 2.76, 2.75], ["Ga", 0.04, -2.76, 2.75], ["Al", 2.76, 0.02, -2.76], ["Al", 2.76, 2.76, -0.03], ["Ga", -0.03, -2.76, -2.76], ["Ga", 0.03, 2.76, -2.77]], "0, not settled": [["P", 1.49, -1.32, -1.42], ["P", -1.48, -1.32, 1.43], ["P", -1.46, 1.47, -1.38], ["P", 1.45, 1.47, 1.4], ["Ga", 0.0, -2.65, -2.71], ["Ga", 0.0, -2.65, 2.72], ["Al", -2.77, -2.68, 0.02], ["Al", 2.77, -2.68, -0.01], ["Ga", 0.0, 2.78, -2.71], ["Al", -2.76, 0.04, -2.73], ["Ga", 0.0, 2.78, 2.72], ["Al", 2.76, 0.04, 2.74], ["Al", 2.78, 0.06, -2.76], ["Al", -2.78, 0.07, 2.77], ["Al", 2.77, 2.81, -0.02], ["Al", -2.77, 2.82, 0.03]], "-1": [["P", -1.43, 1.37, -1.45], ["P", 1.45, -1.37, -1.43], ["P", -1.43, -1.37, 1.46], ["P", 1.45, 1.35, 1.45], ["Al", -2.72, -2.71, 0.03], ["Al", -2.72, 2.71, -0.03], ["Al", 2.73, 2.7, 0.02], ["Ga", 0.02, 2.7, 2.73], ["Ga", -0.02, 2.71, -2.73], ["Ga", 0.04, -2.71, -2.73], ["Al", 2.74, -2.71, -0.01], ["Ga", -0.02, -2.72, 2.75], ["Al", -2.76, 0.01, -2.77], ["Al", -2.77, -0.02, 2.77], ["Al", 2.79, -0.02, -2.76], ["Al", 2.77, 0.0, 2.79]], "-2": [["P", -1.41, -1.42, 1.42], ["P", 1.42, -1.42, -1.41], ["P", -1.41, 1.43, -1.42], ["P", 1.42, 1.42, 1.42], ["Al", -2.72, -0.04, 2.73], ["Al", -2.72, 0.04, -2.73], ["Al", 2.73, -0.04, -2.72], ["Al", -2.72, 2.74, -0.04], ["Al", 2.73, 0.04, 2.74], ["Al", -2.72, -2.74, 0.05], ["Al", 2.72, 2.74, 0.04], ["Ga", 0.03, 2.74, 2.73], ["Ga", -0.02, 2.74, -2.73], ["Al", 2.73, -2.74, -0.04], ["Ga", 0.06, -2.75, -2.74], ["Ga", -0.05, -2.75, 2.74]]}}}, "notes": {"on all the methods": ["Charges from +4 to −4 were calculated, in a supercell of 48 atoms whose images lie 9.5 Å apart. There, at one mean-value k-point, away from Γ, VASP relaxed 51 defect structures with PBEsol, and then, with r²SCAN, the best at each charge that the defect held. A relaxation stops, often at its first step in the second functional, once it is predicted to gain under 4 meV more in the first or 8 meV in the second (16 after its first step), and that gain is counted. One that runs out of steps may have up to 50 meV left. The size correction (after Kumagai and Oba) uses a static permittivity of 10.0. Of the structures in PBEsol, 16 began from random distortions, at charges of +1, 0, −1 and −2. Where PBEsol left other forms near the best there, the lowest few were relaxed in r²SCAN too. Last, one in PBEsol began from the best structure of a nearby charge. That stage found no clearly lower state that is counted.", "Only the nearest neighbours are listed, so longer bonds may be left out.", "Every value leaves out spin–orbit coupling, which in r²SCAN narrows the host's gap by 0.02 eV (1%).", "The host was relaxed with its symmetry kept. On a coarser k-mesh that both codes took, VASP's gap with the supercell's PAW files differs from our DFT code's in HSE06 by +0.003 eV (+0.1%), and in DD-RSH-CAM by +0.009 eV (+0.4%).", "DD-RSH-CAM's share of exact exchange comes from the electronic permittivity in r²SCAN, and wasn't made self-consistent. Fitted to the screening in the random-phase approximation on r²SCAN's bands, its inverse range is 1.24 Å⁻¹.", "The search can still miss a lower structure. In 91 settled defects of a random sample, twelve further random starting structures at each charge that they held lowered the least energy at some Fermi level by over 0.1 eV in 11, in r²SCAN's first supercell. The median of those falls was 0.4 eV (17% of the gap), and the largest 1.9 eV. Counting unstable charges too, 27 of 424 states fell by over 0.1 eV. This record's values include no such further random structures.", "To scale any error here, 0.1 eV is 4.3% of this crystal's gap in HSE06. The tests and other runs of ours that the methods' notes cite mostly used earlier builds of the programs."], "on r²SCAN": ["Aligned by the mean electrostatic potential, HSE06's valence-band top lies 0.29 eV below r²SCAN's, and its conduction-band bottom 0.08 eV above r²SCAN's, whose gap is 1.94 eV with the supercell's settings. Unless it is said below, a deep level stays put while those edges move, so its depth changes by that edge's shift.", "With r²SCAN, VASP also relaxed the states that are stable or nearly so in a larger supercell, of 96 atoms whose images lie 13.4 Å apart, and corrected them likewise. That changed their energies by −0.18 eV at +1, −0.13 eV at 0, −0.02 eV at −1, −0.03 eV at −1 with the hole trapped and 0.00 eV at −2. The results include those changes, while the structures and the relaxation that follows a capture are the first cell's. Any other charge takes the change of the nearest one that was repeated without a trapped carrier. Counting from the valence-band top, the first cell alone gave (+1/0) at 0.25 eV; (0/−1) unsettled at 0.78 eV; (−1/−2) at 1.33 eV.", "The level (0/−1) isn't settled, since if the localised hole comes out too deep, it comes out too near the valence band. The crossing (0/−2) doesn't depend on that, and lies 1.12 eV above the valence-band top. At the level (−1/−2) the hole is localised on a single Ag (one with 4 P neighbours). Its energy is taken from the orbital that it empties, in the distorted cell with that orbital filled, since r²SCAN would spread it out, and moves with the valence-band top from r²SCAN to HSE06.", "At a charge of −2, it has 4 P at 2.46 Å, where Al had 4 P at 2.37 Å. At a charge of 0, with two unpaired electrons and 67% of the atoms' spin on one Ag and three P, it has 4 P at 2.44 to 2.49 Å, where Al had 4 P at 2.37 Å. At a charge of +1, with three unpaired electrons and 75% of the atoms' spin on one Ag and four P, it has 4 P at 2.48 Å, where Al had 4 P at 2.37 Å. At a charge of −1 the defect has the localised hole. 34% of its orbital is on one Ag, with 40% in all on four P nearby. The Ag's 4 bonds to P, of 2.46 Å, hardly change.", "These energies put the crystal 3 meV per atom above its competing phases of other formulas, which is within the functional's error, so it is taken as level with them, which narrows the chemical potentials' range or fixes them.", "The following capture's numbers are only for information, and aren't settled, since the carrier is loosely trapped, and in an earlier test in GaN such a one's emission came out 0.8 eV too low, or 23% of its gap. At a charge of −1 the defect can capture an electron from the conduction-band bottom, which frees 0.94 eV. The atoms then move, by 1.5 amu^½ Å in mass-weighted distance, and give 0.17 eV to phonons, so the emission peaks at 0.77 eV. Of that relaxation, 0.06 eV is the correction for the cell's size, mostly for the ions' polarisation beyond it. The motion and its forces are only those within the cell. By the forces that set off that motion, the phonons' mean energy is 35 meV, and so the Huang–Rhys factor is 4.9. That makes the band 0.18 eV wide at half its height in the cold, and 0.24 eV at 300 K. The two states' parabolas cross 0.86 eV up, which is the classical barrier to capture without light. Any error in HSE06's gap passes into these energies.", "Where Ag has a partly filled d or f shell, its levels are less sure, since r²SCAN misplaces such a shell. The spin isn't settled, since in the first supercell, with no unpaired electrons the charge of 0 lies only about 0.06 eV higher than with two.", "These numbers aren't settled, and are only for information. Counted from the valence-band top, the runs put the level (0/−1) at 0.88 eV.", "With the Fermi level at the valence-band top, the formation energy is 4.72 eV at a charge of +4 and 3.46 eV at +3. By these runs those charges are never stable, and in a larger cell the defect may not keep them.", "With the Fermi level less than 0.08 eV below the conduction-band bottom its energy is below zero, so it would form until it had pushed the Fermi level back.", "At a charge of +2, where it isn't stable, the last carriers may be the band's own, which only so small a cell holds near the defect. In GaN, two holes that spread as far over their neighbours as this one still came out about 0.2 eV too deep, or 6% of its gap, in the larger supercell. The charge −1 is stable by only 0.25 eV, which is within this method's error, so it may not be stable at all.", "The chemical potentials rest on energies at 0 K in r²SCAN, by our DFT code, of the elements, the host and any competing phases, each relaxed within its symmetry and searched for lower magnetic states in small cells. Those phases were picked from lists of known and predicted crystals by earlier calculations and learned potentials' estimates, so one may have been missed. Unmeasured cells that seem to be only the host with a little of the guest weren't counted."], "on HSE06": ["Our DFT code then relaxed the perfect cell and nine of the defect's structures in HSE06, on the same lattice. The perfect cell's atoms hardly moved. The valence-band top and the gap of 2.31 eV are HSE06's by our DFT code for the crystal's own cell, whose atoms were relaxed likewise, but on a k-mesh and with its symmetry kept. That hardly changed the gap.", "At each structure's end our DFT code searched for a lower electronic state, with the net spin free. The atoms were held in that search, so it can miss a state that is lower only once they have moved. For the states that count it found none more than 0.03 eV lower.", "With r²SCAN, VASP also relaxed the states that are stable or nearly so in a larger supercell, of 96 atoms whose images lie 13.4 Å apart, and corrected them likewise. That changed their energies by −0.18 eV at +1, −0.13 eV at 0, −0.03 eV at −1 and 0.00 eV at −2. HSE06 wasn't run in that cell, and its energies at those charges are given the same changes. Any other charge takes the change of the nearest one that was repeated without a trapped carrier. Where its own hole is spread and not trapped, that state takes the change of the one without it.", "Counting from the valence-band top, the study from r²SCAN's energies, in the same gap, has (+1/0) at 0.29 eV; (0/−1) unsettled at 0.88 eV; (−1/−2) at 1.37 eV. That study's energy at a charge of −1 isn't plain r²SCAN's, whose self-interaction tends to spread a carrier. The trapped hole's energy is taken from its orbital, as calculated in the same structure without that carrier.", "At a charge of −2, it has 4 P at 2.46 Å, where Al had 4 P at 2.37 Å. At a charge of −1, with one unpaired electron and 69% of the atoms' spin on one Ag and four P, it has 4 P at 2.46 Å, where Al had 4 P at 2.37 Å. At a charge of 0, with two unpaired electrons and 68% of the atoms' spin on one Ag and four P, it has 4 P at 2.44 to 2.49 Å, where Al had 4 P at 2.37 Å. At a charge of +1, with three unpaired electrons and 67% of the atoms' spin on one Ag and four P, it has 4 P at 2.48 Å, where Al had 4 P at 2.37 Å.", "The defect's own relaxation in HSE06 gained 0.45 eV at +4, 0.02 eV at +3, 0.04 eV at +2, 0.00 eV at +1, 0.00 eV at 0, 0.00 eV at −1 and 0.00 eV at −2. With self-interaction taken out, the study in r²SCAN traps a hole 1.37 eV from the valence-band top, at a charge of −1. Methods can differ by half an eV or more on such a carrier, even on one structure.", "The atoms then move, by 1.7 amu^½ Å in mass-weighted distance, and give 0.17 eV to phonons, so the emission peaks at 0.93 eV. Of that relaxation, 0.06 eV is the correction for the cell's size, mostly for the ions' polarisation beyond it. The motion and its forces are only those within the cell. By the forces that set off that motion, the phonons' mean energy is 35 meV, and so the Huang–Rhys factor is 4.9. That makes the band 0.18 eV wide at half its height in the cold, and 0.24 eV at 300 K. The two states' parabolas cross 1.3 eV up, which is the classical barrier to capture without light. Any error in HSE06's gap passes into these energies. Stiff modes rule the phonons' mean energy, so the Huang–Rhys factor is a lower bound. This isn't the light of a transition within Ag's own d or f shells, which wasn't calculated. This hybrid's light, as it's calculated here, wasn't checked against measurement.", "Where Ag has a partly filled d or f shell, its levels are less sure, since its starting structures and spins come from semilocal functionals, and a hybrid too can misplace such a shell.", "The search can miss holes that are trapped on separate anions, and the hybrid was given a further start for them only where its notes say so, on one choice of atoms. So a state with several holes may lie lower than any here, by some tenths of an eV or more, which would move or add levels on the valence band's side."], "on DD-RSH-CAM": ["Our DFT code then relaxed the perfect cell and nine of the defect's structures in DD-RSH-CAM, on the same lattice. The perfect cell's atoms moved by up to 0.01 Å, which gained 0.01 eV, and the defect's structures were given the same moves beforehand. The valence-band top and the gap of 2.46 eV are DD-RSH-CAM's by our DFT code for the crystal's own cell, whose atoms were relaxed likewise, but on a k-mesh and with its symmetry kept. That widened the gap by 0.01 eV. DD-RSH-CAM's share of exact exchange falls from 100% at short range to 13% at long range, which is the inverse of the crystal's electronic permittivity, and is half way between at 0.4 Å.", "At each structure's end our DFT code searched for a lower electronic state, with the net spin free. The atoms were held in that search, so it can miss a state that is lower only once they have moved. For the states that count it found none more than 0.03 eV lower.", "With r²SCAN, VASP also relaxed the states that are stable or nearly so in a larger supercell, of 96 atoms whose images lie 13.4 Å apart, and corrected them likewise. That changed their energies by −0.18 eV at +1, −0.13 eV at 0, −0.03 eV at −1 and 0.00 eV at −2. DD-RSH-CAM wasn't run in that cell, and its energies at those charges are given the same changes. Any other charge takes the change of the nearest one that was repeated without a trapped carrier. Where its own hole is spread and not trapped, that state takes the change of the one without it.", "As the Fermi level rises through the gap, the defect's charge goes from +1 to 0, then −1, then −2. (+1/0) lies 0.32 eV above the valence-band top and 2.14 eV below the conduction-band bottom. (0/−1) lies 0.91 eV above the valence-band top and 1.56 eV below the conduction-band bottom. (−1/−2) lies 1.28 eV above the valence-band top and 1.18 eV below the conduction-band bottom.", "Counting from the valence-band top, the study from r²SCAN's energies, in HSE06's gap of 2.3 eV, has (+1/0) at 0.29 eV; (0/−1) unsettled at 0.88 eV; (−1/−2) at 1.37 eV. That puts (+1/0) 2.01 eV and (−1/−2) 0.94 eV below HSE06's conduction-band bottom. That study's energy at a charge of −1 isn't plain r²SCAN's, whose self-interaction tends to spread a carrier. The trapped hole's energy is taken from its orbital, as calculated in the same structure without that carrier.", "At a charge of −2, it has 4 P at 2.47 Å, where Al had 4 P at 2.37 Å. At a charge of −1, with one unpaired electron and 69% of the atoms' spin on one Ag and four P, it has 4 P at 2.47 Å, where Al had 4 P at 2.37 Å. At a charge of 0, with two unpaired electrons and 68% of the atoms' spin on four P and one Ag, it has 4 P at 2.46 to 2.52 Å, where Al had 4 P at 2.37 Å. At a charge of +1, with three unpaired electrons and 68% of the atoms' spin on one Ag and four P, it has 4 P at 2.51 Å, where Al had 4 P at 2.37 Å.", "The defect's own relaxation in DD-RSH-CAM gained 0.45 eV at +4, 0.04 eV at +3, 0.07 eV at +2, 0.02 eV at +1, 0.01 eV at 0, 0.01 eV at −1 and 0.01 eV at −2. With self-interaction taken out, the study in r²SCAN traps a hole 1.37 eV from the valence-band top, at a charge of −1. Methods can differ by half an eV or more on such a carrier, even on one structure.", "At a charge of −1 the defect can capture an electron from the conduction-band bottom, which frees 1.18 eV. The atoms then move, by 1.8 amu^½ Å in mass-weighted distance, and give 0.19 eV to phonons, so the emission peaks at 0.99 eV. Of that relaxation, 0.06 eV is the correction for the cell's size, mostly for the ions' polarisation beyond it. The motion and its forces are only those within the cell. By the forces that set off that motion, the phonons' mean energy is 34 meV, and so the Huang–Rhys factor is 5.5. That makes the band 0.19 eV wide at half its height in the cold, and 0.25 eV at 300 K. The two states' parabolas cross 1.3 eV up, which is the classical barrier to capture without light. Any error in DD-RSH-CAM's gap passes into these energies. Stiff modes rule the phonons' mean energy, so the Huang–Rhys factor is a lower bound. This isn't the light of a transition within Ag's own d or f shells, which wasn't calculated. This hybrid's light, as it's calculated here, wasn't checked against measurement.", "Where Ag has a partly filled d or f shell, its levels are less sure, since its starting structures and spins come from semilocal functionals, and a hybrid too can misplace such a shell.", "The search can miss holes that are trapped on separate anions, and the hybrid was given a further start for them only where its notes say so, on one choice of atoms. So a state with several holes may lie lower than any here, by some tenths of an eV or more, which would move or add levels on the valence band's side."]}, "run_times": ["HSE06 single point, with a search for lower states, in our DFT code, 2 runs (48 atoms): 49 to 214 s each on 8 vCPUs (Intel Xeon).", "HSE06 relaxation, with a search for lower states, in our DFT code, 11 runs (48 atoms): 49 to 1,684 s each on 8 vCPUs (AMD EPYC, Intel Xeon).", "HSE06 band edges of the host in our DFT code, 2 runs (8 atoms): 7 to 10 s each on 16 vCPUs (AMD EPYC, Intel Xeon).", "HSE06 relaxation of the host's own cell in our DFT code (8 atoms): 13 s on 8 vCPUs (AMD EPYC).", "DD-RSH-CAM single point, with a search for lower states, in our DFT code, 2 runs (48 atoms): 112 to 113 s each on 8 vCPUs (AMD EPYC, Intel Xeon).", "DD-RSH-CAM relaxation, with a search for lower states, in our DFT code, 11 runs (48 atoms): 48 to 1,842 s each on 8 vCPUs (AMD EPYC, Intel Xeon).", "DD-RSH-CAM band edges of the host in our DFT code, 2 runs (8 atoms): 14 to 15 s each on 16 vCPUs (Intel Xeon).", "DD-RSH-CAM relaxation of the host's own cell in our DFT code (8 atoms): 17 s on 8 vCPUs (AMD EPYC).", "HSE06 single point of a reference in our DFT code, 2 runs (1 atoms): 9 s each on 8 vCPUs (AMD EPYC).", "r²SCAN single point, with a search for lower states, in our DFT code, 5 runs (48 atoms): 25 to 155 s each on 8 vCPUs (AMD EPYC, Intel Xeon).", "r²SCAN single point of a reference in our DFT code, 2 runs (1 atoms): 3 to 5 s each on 8 vCPUs (AMD EPYC)."]}